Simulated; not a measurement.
{"formula": "Sr4MnF10", "space_group": "I4/m", "property": "refractive index and optical absorption", "method": {"name": "r²SCAN+U by independent particles, moved to HSE06's gap, without excitons, local fields, phonons or spin–orbit coupling", "program": "dft", "known_error": "We have no test on magnets, and in our tests on 54 other crystals with direct gaps over 1.2 eV, it missed the refractive index measured below the gap by 3% on average."}, "notes": ["In a magnet one shift for all transitions is crude, and those within an ion's own shell, which colour many such crystals, are missing.", "The onsets share the error of HSE06's gap. We have no test on such salts of divalent manganese, and in our tests on ten ionic halides without moments, to which it gave 4 to 6 eV, HSE06 was 1.1 to 2.6 eV narrower than the measured band gap.", "The remaining notes are on the crystal's structure and ground state.", "In our tests on five chlorides and bromides, the gap in r²SCAN with a U was up to 1.5 eV too narrow. We have tested no fluoride, whose gap may be several eV too narrow.", "r²SCAN+U can choose the wrong magnetic order, or give one to a crystal that really has none."], "caution": "The crystal's structure or ground state is in some doubt; see the notes after the results.", "values": {"refractive_index_at_long_wavelengths": 1.48, "electronic_permittivity": 2.19, "refractive_index_at_589_nm": 1.49, "birefringence_at_long_wavelengths": 0.0, "birefringence_at_589_nm": 0.0, "abbe_number": 96, "onset_of_direct_absorption_at_1_per_μm_eV": 8.36, "onset_above_band_gap_eV": 1.72, "onset_of_direct_absorption_at_10_per_μm_eV": 8.83, "direct_absorption_at_589_nm_per_μm": 0, "efficiency_of_an_ideal_solar_cell_0.5_μm_thick_by_direct_absorption_percent": 0.0}, "structure": {"cell": {"a": 8.957, "c": 5.677}, "sites": [["Sr", "8h", 0.2035, 0.3988, 0], ["Mn", "2a", 0, 0, 0], ["F", "4d", 0, 0.5, 0.25], ["F", "16i", 0.0956, 0.1896, 0.2362]], "relaxed_in": "r²SCAN+U (U = 1.7 eV on Mn)", "starting_structure": "a calculated one from the Alexandria database"}, "ground_state": {"method": "r²SCAN+U", "program": "dft", "energy_above_hull_meV_per_atom": 35, "magnetic_order": "ferromagnetic", "kind_of_order_is_decided_in_this_method": false}, "notes_on_the_results": {"notes": ["Every transition is moved up by 1.19 eV, which makes the least direct gap 6.72 eV, as in HSE06. The band gap in HSE06 is 6.64 eV, and without phonons nothing is absorbed between the two.", "The transition across r²SCAN+U's least direct gap, at Γ, is forbidden or nearly so: its Kane energy 2|p|²/m is under 0.01 eV. The first transition at that point whose mean Kane energy is 1 eV or more lies 1.64 eV higher.", "Direct absorption that is under 1 per μm, but can still matter in a thick piece, begins at the least direct gap of 6.72 eV.", "The polarisations' onsets lie close together: their spread, from where one reaches 1 per μm to where all do, is 0.01 eV.", "Up to 14 eV, the mean ε₂, smoothed, has peaks of 1.1 at 10.1 eV, 1.5 at 11.4 eV and 2.7 at 13.0 eV.", "The remaining notes are on the crystal's structure and ground state.", "The magnetic order is undecided, since the lowest states are too close to rank with confidence.", "The gap depends on the order: in r²SCAN+U and on the same k-points, another state, with opposed spins and no net moment, has a gap that is 0.24 eV wider."]}, "run_times": {"this_property": ["HSE06 single point with band energies (15 atoms, 45 k-points, bands at 4 k-points, spin-polarised): 48 s on 16 vCPUs (AMD EPYC).", "r²SCAN+U single point with independent-particle optics, 2 runs (15 atoms, 256 k-points, spin-polarised): 38 s (1 k-point for the optics, 58 empty bands) and 6.5 min (77 empty bands) on 16 vCPUs (AMD EPYC).", "Together these used 2.1 vCPU-hours."]}}